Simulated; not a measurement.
{"guest": "I", "face": "C54-TiSi₂(111)", "about": "I in place of Ti, from the face inwards. That bears on whether it gathers at the face of a growing film of TiSi2, or is buried in it. The face was cut from the crystal with a = 4.81, b = 8.27, c = 8.54 Å, with Si outermost.", "method": "Plane-wave PAW DFT in VASP 6.6.1, with its usual datasets at 450 eV. rev-vdW-DF2 made the structures, from the proposals of the learned potential PET-MAD. RPBE, BEEF-vdW and r²SCAN+rVV10 are single points on those, with all lengths scaled to each one's own lattice. The face is an ideal one, in a small cell with no other defect, and energies are electronic unless they say otherwise. The slab is Ti18Si36, 10.6 Å thick with its lowest 15 atoms held, in a cell of 0.68 nm² by 24.4 Å. Its k-mesh is 3×2 shifted for structures and 5×4 shifted for energies, which are extrapolated from a Gaussian smearing of 0.2 eV, and have a dipole correction. The slab's runs have no spin, and each state was tested for a magnet from one start in rev-vdW-DF2. As the clean slab relaxed, an atom moved by 1.07 Å from the ideal cut. Against rev-vdW-DF2's, lengths are +0.7% in RPBE, -0.1% in BEEF-vdW, -0.4% in r²SCAN+rVV10. The guest is counted from HI less ½ H2, in the gas, and the atom that it replaces from solid Ti, which needn't be in equilibrium with this compound.", "search": "One Ti atom was replaced in each of 3 of its planes. At each site, PET-MAD relaxed 32 starts up to 1.5 Å off the site, and DFT the lowest one or two that stayed within 2.4 Å of it and left the other atoms on theirs. Any structure in which whole planes of the film had slid was set aside, even if lower, since these values are for the unfaulted film. The guest may be lower between the atoms, on top of the face, or where a neighbour has filled the site, none of which is sought here, and nor is any barrier.", "known_errors": ["Our check against measurements, mostly quoted ones, had only lone atoms in pure metals, with no halogen and only two on a lattice site. It added the interstitials' zero-point energies. For the deepest H's energy against the enthalpy of solution in the bulk, in 14 cases (H), rev-vdW-DF2 was off by a mean 0.11 eV (24% of their mean size), and by 21% in the changes between them, which met our mark. The first figure is 42% in RPBE, 52% in BEEF-vdW and 23% in r²SCAN+rVV10. For the face's state against the deepest, beside the enthalpy of segregation, in 15 cases (C, S, Si and H), rev-vdW-DF2 was off by a mean 0.29 eV (23% of their mean size), and by 56% in the changes between them, which missed our mark. The first figure is 25% in RPBE, 25% in BEEF-vdW and 30% in r²SCAN+rVV10. Those on a lattice site were off by 0.70 eV (50%) and 0.75 eV (79%), against measurements that we had marked beforehand as weak.", "In random samples, the differences between a case's states and tops moved by a mean 0.01 eV (1% of their mean size) and at most 0.10 eV, in 174 cases, with two more k-points each way in rev-vdW-DF2. Lone atoms' formation energies then moved by a mean 0.01 eV (1% of their mean size) and at most 0.14 eV, in 171 cases. The Bader charges' grid wasn't tested.", "Our DFT code, a second code with its own datasets, differed on the energies between states and tops by a mean 0.02 eV (1% of their mean size) and at most 0.14 eV, in 122 cases, and in r²SCAN+rVV10 by a mean 0.02 eV (1% of their mean size) and at most 0.15 eV, in 122 cases. It didn't repeat the formation energies.", "On lattice sites, a larger slab moved those differences in rev-vdW-DF2 by a mean 0.11 eV (13% of their mean size) and at most 0.53 eV, in 18 cases, and the formation energies by a mean 0.09 eV (5% of their mean size) and at most 0.59 eV, in 20 cases.", "Between the atoms, a larger slab moved those differences in rev-vdW-DF2 by a mean 0.08 eV (4% of their mean size) and at most 0.37 eV, in 9 cases, and the formation energies by a mean 0.05 eV (4% of their mean size) and at most 0.20 eV, in 9 cases.", "With three times the starts, on the same potential, 1 of 119 states and 1 of 15 tops were new or over 0.05 eV lower."], "sites": [{"site_under_the_outermost_atoms_Å": 1.0, "outcome": "No minimum was found with the guest on that site. DFT's starts ended 1 with one of the film's atoms moved by over 1.5 Å and 1 with the guest over 2.4 Å from the site."}, {"site_under_the_outermost_atoms_Å": 1.8, "outcome": "No minimum was found with the guest on that site. DFT's starts ended 2 with the guest over 2.4 Å from the site."}, {"site_under_the_outermost_atoms_Å": 4.7, "the_guest_lies": "in the site", "formation_energy_eV": {"rev-vdW-DF2": 6.36, "RPBE": 7.02, "BEEF-vdW": 6.93, "r²SCAN+rVV10": 7.18, "range": "0.82 eV, 12% of their mean size", "signs": "agree"}, "in_rev-vdW-DF2": {"move_off_the_site_Å": 0.59, "height_over_the_clean_face's_outermost_atoms_Å": -4.94, "nearest_neighbours_Å": {"Si": [2.52, 2.6, 2.99, 3.0, 3.04, 3.07], "Ti": [2.83, 2.84]}, "bader_charge_e": -0.48, "largest_move_of_a_film_atom_Å": 0.63, "it_and_its_neighbours_Å": "I 0.00 0.00 -4.94; Si -0.75 -0.50 -7.28; Si -1.27 -2.06 -4.00; Ti 1.03 -2.58 -5.47; Ti -2.73 0.46 -5.56; Si -0.35 -0.49 -2.01; Si 2.73 -0.66 -6.00; Si -2.00 1.58 -3.28; Si 2.64 1.39 -4.25"}}], "run_times": ["rev-vdW-DF2 single points on a crystal at several volumes in VASP, 2 runs (2 to 6 atoms): 539 to 784 s each on 16 vCPUs (AMD EPYC).", "RPBE single points on a crystal at several volumes in VASP, 2 runs (2 to 6 atoms): 63 to 281 s each on 16 vCPUs (AMD EPYC).", "BEEF-vdW single points on a crystal at several volumes in VASP, 2 runs (2 to 6 atoms): 542 to 917 s each on 16 vCPUs (AMD EPYC).", "r²SCAN+rVV10 single points on a crystal at several volumes in VASP, 2 runs (2 to 6 atoms): 160 to 1,004 s each on 16 vCPUs (AMD EPYC).", "a search with the learned potential PET-MAD, 4 runs (54 atoms): 59 to 162 s each on 16 vCPUs (AMD EPYC).", "rev-vdW-DF2 relaxation of a slab in VASP, with the learned potential PET-MAD choosing the steps, 8 runs (54 atoms): 446 to 1,543 s each on 16 vCPUs (AMD EPYC).", "rev-vdW-DF2 single point on a slab in VASP, with Bader's charges by critic2, 2 runs (54 atoms): 620 to 718 s each on 16 vCPUs (AMD EPYC).", "RPBE, BEEF-vdW and r²SCAN+rVV10 single points on a slab in VASP, 2 runs (54 atoms): 1,650 to 4,284 s each on 16 vCPUs (AMD EPYC).", "rev-vdW-DF2 test for spin in VASP, 2 runs (54 atoms): 724 to 1,102 s each on 16 vCPUs (AMD EPYC).", "rev-vdW-DF2 relaxation of a molecule, and its single points in four functionals, in VASP, 2 runs (2 atoms): 132 to 291 s each on 16 vCPUs (AMD EPYC, Intel Xeon)."]}